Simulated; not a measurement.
{"formula": "AgRuF6", "space_group": "R-3", "property": "lattice thermal conductivity", "of": {"temperature_K": 300}, "method": {"name": "the phonons' Boltzmann equation with three-phonon, four-phonon and isotope scattering but none by spins, and wave-like tunnelling between branches, on forces from r²SCAN", "program": "The DFT code, phono3py 4.13 and FourPhonon 1.3, with our own scripts for the force constants", "known_error": "In our tests near 300 K, some in PBEsol, crystals that were too anharmonic for this method or had imaginary modes came out at 0.3 to 4 times the measured value."}, "notes": ["The crystal is taken as perfectly ordered, and any mixing of its elements on one kind of site, as in a solid solution, would usually lower the conductivity, and greatly if their masses differ widely.", "Wavevectors q are in the reciprocal axes of the conventional cell.", "The remaining notes are on the crystal's structure and ground state.", "r²SCAN can choose the wrong magnetic order, or give one to a crystal that really has none."], "caution": "Some of these results are doubtful; see the notes after them.", "values": {"conductivity_W_per_m_K": null}, "structure": {"cell": {"a": 5.192, "c": 15.069}, "sites": [["Ag", "3a", 0, 0, 0], ["Ru", "3b", 0, 0, 0.5], ["F", "18f", 0.0174, 0.3022, 0.4274]], "relaxed_in": "r²SCAN", "starting_structure": "a calculated one from the Alexandria database"}, "ground_state": {"method": "r²SCAN", "program": "dft", "energy_above_hull_meV_per_atom": 0, "magnetic_order": "antiferromagnetic"}, "notes_on_the_results": {"notes": ["The conductivity isn't settled, since at 300 K the calculated widths of its phonons are on average 16.5% of their frequencies, counting none as over 100%, and we trust this perturbation theory only up to 8%. Without four-phonon scattering, whose calculated rates are unsure once they are so high, the mean width would be 6.5%. The fitted force constants give no imaginary phonon.", "The solution itself came to 0.71 W/(m K), as a mean over directions. That and the figures below may be far off, and count as no values. In our tests, crystals that were too anharmonic mostly came out at 0.4 to 0.9 times their measured conductivities, but CuI at 4 times. The force constants were fitted to the forces in 84 randomly displaced supercells, with Born charges found by perturbation theory with PBEsol+U, on the crystal as relaxed in that, with a U of 3.5 eV on Ru.", "By direction, the solution came to 0.69 W/(m K) in the plane of a and b, and 0.77 along c.", "The forces are those of the antiferromagnetic state that was calculated, at 0 K. Its spins then have less symmetry than the crystal, so the fit averages the force constants over their domains, and misses the harmonic forces by 0.9%. Heat that the spins carry is left out, and so is their scattering of phonons. That scattering would lower the lattice's part, above all where the spins are disordered. In our test at 300 K, MnF₂, MnO and MnTe, and NiO and Fe₂O₃ with a U, came out at 0.7 to 1.4 times their measured conductivities, but Cr₂O₃ at 3.4 times.", "The heat capacity is 2.36 MJ/(m³ K). In displacements as large as classical thermal motion's, the cubic forces are 19% of the harmonic ones. The strongest bonds set that figure, which says little of a loosely held atom. Over all the modes, most of which carry little heat, the phonons' widths are on average 16.5% of their frequencies, and would be 6.5% without four-phonon scattering. Four-phonon collisions make 50% of the scattering of those that carry the heat.", "Half of the heat is carried by phonons below 22 cm⁻¹, and nine tenths below 146, in a spectrum that reaches 671 and whose widest gap runs from 297 to 548. Half is carried by free paths of over 4.1 nm, in modes that hold 0.77% of the heat capacity. Half is carried by phonons that are faster than 1.9 km/s, and half by those that live longer than 2.3 ps. These medians follow whichever modes still carry the heat, so more scattering can raise them.", "By frequency, in steps of 50 cm⁻¹ from zero, the shares of the heat are 80, 7, 3, 1, 3 and 3%, with 4% above 300. By branch, counted from the lowest at each wavevector, the first 6 carry 34, 32, 13, 3, 2 and 2%, and the other 18 together 13%.", "These are the 8 modes with the largest shares of the heat on this mesh of 1,089 wavevectors, each with its number of equivalent wavevectors, its frequency, speed and lifetime, and their joint share: branch 2 at q = (1/11, 0, 0), ×6, 12 cm⁻¹, 2.8 km/s, 12 ps, 9.3%; branch 1 at q = (1/11, 0, 0), ×6, 6 cm⁻¹, 2.3 km/s, 12 ps, 6.2%; branch 3 at q = (1/11, 0, 0), ×6, 17 cm⁻¹, 2.9 km/s, 5.6 ps, 4.5%; branch 2 at q = (0, 1/11, 1/3), ×6, 12 cm⁻¹, 1.9 km/s, 7.3 ps, 2.6%; branch 2 at q = (1/11, 0, 1/3), ×6, 19 cm⁻¹, 2.6 km/s, 3.5 ps, 2.2%; branch 1 at q = (1/11, 1/11, 0), ×6, 10 cm⁻¹, 2.0 km/s, 6.2 ps, 2.0%; branch 1 at q = (2/11, 0, 0), ×6, 13 cm⁻¹, 2.2 km/s, 5.2 ps, 1.8%; branch 2 at q = (1/11, 1/11, 0), ×6, 21 cm⁻¹, 2.7 km/s, 3.2 ps, 1.8%. The modes nearest Γ also stand for the longer waves that the mesh misses, so their shares, and those of the lowest frequencies, depend on the mesh. The four-phonon rates are sampled at random, so the lifetime and share of a mode that is scattered mostly that way can be far off.", "It would be 75% higher without four-phonon scattering, the same with one isotope of each element, and 1% higher by relaxation times. Tunnelling between modes gives 54% of it, or 0.38 W/(m K), which is left out of the shares of the heat above. Our own correction for the longest sound waves, which phono3py's mesh samples poorly, gives 6% of the conductivity. In grains of 100 nm, whose walls scatter every phonon, it is 0.68 W/(m K), or 96% as much. That includes 0.38 W/(m K) of tunnelling, which was calculated again with the walls' scattering added to the modes' widths. Of the heat in those grains, tunnelling aside, half is carried below 24 cm⁻¹ and nine tenths below 201, and the lowest three branches carry 78%. With tunnelling, the conductivity within such a grain is 0.66 W/(m K) along a, 0.66 along b and 0.74 along c. Tunnelling isn't calculated again for the mean values without four-phonon scattering and with one isotope of each element, but is held at 0.38 W/(m K).", "By the fitted force constants, the lowest optical mode at Γ is 84 cm⁻¹, with 100% of its kinetic energy on F; and the lowest mode of the waves that double the cell, at q = (0, 1/2, 1), is 26 cm⁻¹, moving the atoms mostly perpendicular to c, with 40% of its kinetic energy on Ag, 30% on F and 29% on Ru. Under 40 cm⁻¹ the fit can be off by tens of cm⁻¹, and can hide a weak instability. A mode can be low because its atoms are heavy, so these shares needn't show which atom is held most loosely.", "At 300 K its phonons are strongly damped. Heat then also shifts their frequencies, which is left out, and can change the value by a third or more.", "A separate calculation of its harmonic spectrum, by frozen waves, found no imaginary mode at its own wavevectors.", "The remaining notes are on the crystal's structure and ground state.", "Without a U, the gap in r²SCAN of a compound with moments on an open d shell can be several times too narrow.", "The ground state leaves out spin–orbit coupling, which is strong on Ru, and can change or remove the moments, and with them the order and any gap."]}, "run_times": {"this_property": ["Drawing of randomly displaced supercells: 1 s on 4 vCPUs (AMD EPYC).", "r²SCAN single point, 88 runs (spin-polarised): from 12 s (48 atoms, 2×2×2 k-mesh) to 46 s (80 atoms, 12 k-points) on 16 vCPUs (AMD EPYC), summing to 41 min.", "PBEsol+U single point (16 atoms, 48 k-points, spin-polarised): 21 s on 4 vCPUs (AMD EPYC).", "PBEsol+U single point, 2 runs (16 atoms, spin-polarised): 20 s (168 k-points) and 22 s (192 k-points) on 16 vCPUs (AMD EPYC).", "PBEsol+U relaxation (16 atoms, 90 k-points, spin-polarised, 6 steps): 26 s on 16 vCPUs (AMD EPYC).", "PBEsol+U single point with band energies, 2 runs (16 atoms, 168 k-points, spin-polarised): 19 s (bands at 36 k-points) and 34 s (bands at 274 k-points) on 16 vCPUs (AMD EPYC).", "PBEsol+U DFPT permittivity and Born charges with their ground state (16 atoms, 108 k-points, further k-points of its own for the field's response, spin-polarised): 81 s on 16 vCPUs (AMD EPYC).", "phono3py and FourPhonon, phonon Boltzmann transport with three-phonon scattering and randomly sampled four-phonon processes, after a fit of force constants to given forces (8 atoms, 1,089 three-phonon q-points): 3.7 min on 16 vCPUs (AMD EPYC).", "Together these used 13 vCPU-hours."]}}